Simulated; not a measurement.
{"formula": "Ca2UO5", "space_group": "P2_1/c", "property": "orbital make-up of the electronic states", "method": {"name": "r²SCAN, with Löwdin's projections of the states", "program": "our DFT code", "known_error": "In our tests on 61 crystals, our DFT code and VASP agreed within 0.05 eV on a centre and 1 point on a share nine times in ten, but another choice of orbitals often changes a share by 10 to 60% of itself, and typically moves a centre by 0.1 eV, or by 0.3 for an early metal's d and 0.7 for a metal's p."}, "notes": ["Our DFT code projects the states on free atoms' orbitals, made orthogonal by Löwdin's method, and our own script averages over energy, so counts and shares are approximate.", "A shell's centre is the mean energy of the middle 80% of its filled states, over all its element's atoms, and its marks are the means around their 10% and 90% points. Its count includes its share of the bonds, so a formally empty shell has one too.", "What a shell has below the lowest energy that is counted, as in the 2s bands of N, O and F, is left out, so its count can be short.", "Energies are from the valence-band top, and states are counted down to −12 eV. A shell may have gaps between its marks, so its centre is a mean and needn't be a level. Weight in a distant band can pull a mark far out, and the centre too.", "In reality the 5f states of U are much changed by spin–orbit coupling and by correlation, which are left out, so their figures are only a rough guide.", "The shares of the highest filled and the lowest empty state are means over any states that are degenerate with them. Those within 0.3 eV can differ, since a flatter band nearby can outweigh that state.", "The rest of the states lies in shells that aren't named, such as most elements' outer s, or in no orbital, as between the atoms. Most metals' empty p shells aren't projected on, so their neighbours' counts and shares take in part of that weight.", "The empty d shell of Ca is projected on for the shares, and not for the counts.", "The d shells of Ca and U are wide enough to take in part of the neighbours' states, so their weight in the filled states can be too high.", "The remaining notes are on the crystal's structure and ground state.", "Where empty 5f levels set the gap, that in r²SCAN can be far narrower than a hybrid functional's, and we haven't tested it against measurement.", "With spin–orbit coupling a gap in r²SCAN is usually too narrow, so it needn't be nearer the real one than the gap without."], "values": {"filled_shells": {"U 6d": {"electrons_per_atom": 1.7, "centre_eV": -3.13, "lower_mark_eV": -3.7, "upper_mark_eV": -2.0}, "U 5f": {"electrons_per_atom": 2.5, "centre_eV": -1.7, "lower_mark_eV": -2.7, "upper_mark_eV": -0.4}, "O 2p": {"electrons_per_atom": 4.8, "centre_eV": -1.91, "lower_mark_eV": -3.4, "upper_mark_eV": -0.5}}, "shares_within_0.3_eV_of_the_valence_band_top_percent": {"O 2p": 77, "U 5f": 11, "Ca 3d": 3, "the rest": 9}, "shares_within_0.3_eV_of_the_conduction_band_bottom_percent": {"U 5f": 98, "O 2p": 1, "Ca 3d": 1}, "shares_of_the_highest_filled_state_percent": {"O 2p": 74, "U 5f": 16, "Ca 3d": 2, "the rest": 8}, "shares_of_the_lowest_empty_state_percent": {"U 5f": 97, "Ca 3d": 1, "O 2p": 1, "the rest": 1}}, "structure": {"cell": {"a": 7.895, "b": 5.453, "c": 11.4, "beta": 108.18}, "sites": [["Ca", "4e", 0.1531, 0.007, 0.3617], ["Ca", "4e", 0.3465, 0.5594, 0.182], ["U", "2a", 0, 0, 0], ["U", "2b", 0.5, 0, 0], ["O", "4e", 0.0531, 0.6715, 0.6733], ["O", "4e", 0.1174, 0.1929, 0.5706], ["O", "4e", 0.2497, 0.6836, 0.5032], ["O", "4e", 0.3788, 0.219, 0.8561], ["O", "4e", 0.4826, 0.7445, 0.8679]], "relaxed_in": "r²SCAN", "starting_structure": "a calculated one from the Materials Project"}, "ground_state": {"method": "r²SCAN", "program": "our DFT code", "energy_above_hull_meV_per_atom": 26, "magnetic_order": "none"}, "run_times": {"this_property": ["Our DFT code, r²SCAN single point with density of states, 2 runs (32 atoms, 60 k-points, 400-point k-mesh for the density of states): 84 s to 2.3 min each on 16 vCPUs (AMD EPYC).", "Of these, the runs added for the analysis of the shells used 37 vCPU-minutes.", "Of these, the runs added for the analysis of the band edges used 22 vCPU-minutes."]}}